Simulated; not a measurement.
{"formula": "CsCrAs2O7", "space_group": "P2_1/c", "property": "effective masses", "method": {"name": "r²SCAN+U without spin–orbit coupling or phonons, as the bare bands' conductivity masses, averaged over each edge's carriers at 300 K", "program": "The DFT code and BoltzTraP2 26.3.1"}, "notes": ["A carrier's mass is the harmonic mean over directions.", "The distance to the next band is the least at one k-point, among the states within 0.1 eV of the edge.", "The moments are held in their order, which a real crystal may have lost at 300 K. Another order, even of nearly the same energy, can halve or double a heavy mass.", "Values are capped at 50 mₑ. A heavier mass is only rough, and the interpolation's noise can make it far too light.", "These masses can depend strongly on the U, and with the same U two codes differed by a quarter in one of our tests. Real carriers in such a crystal may hop as small polarons, which are left out.", "The remaining notes are on the crystal's structure and ground state.", "In our tests on oxides, the gap in r²SCAN with a U missed measured ones by 0.5 eV on average, and was about as often too wide as too narrow.", "r²SCAN+U can choose the wrong magnetic order, or give one to a crystal that really has none."], "caution": "Some of these results are doubtful; see the notes after them.", "structure": {"cell": {"a": 7.94, "b": 10.115, "c": 8.685, "beta": 105.92}, "sites": [["Cs", "4e", 0.1792, 0.1965, 0.0441], ["Cr", "4e", 0.2393, 0.6009, 0.2668], ["As", "4e", 0.1358, 0.5895, 0.8408], ["As", "4e", 0.4304, 0.6315, 0.686], ["O", "4e", 0.0169, 0.5074, 0.276], ["O", "4e", 0.0968, 0.7404, 0.7587], ["O", "4e", 0.1523, 0.5804, 0.0334], ["O", "4e", 0.2956, 0.6054, 0.505], ["O", "4e", 0.3372, 0.5361, 0.8134], ["O", "4e", 0.3655, 0.075, 0.7817], ["O", "4e", 0.4414, 0.7116, 0.2531]], "relaxed_in": "r²SCAN+U (U = 1 eV on Cr)", "starting_structure": "a measured one from the Crystallography Open Database"}, "values": {"electron_mass_mₑ": 4.3, "electron_masses_by_direction_mₑ": {"along c": 1.8, "along b": 7.6, "normal to the bc plane": "over 50"}, "electron_density_of_states_mass_mₑ": 5.2, "effective_density_of_conduction_states_at_300_K_per_cm3": 3e+20, "distance_to_the_next_conduction_band_of_its_spin_eV": 0.0, "hole_mass_mₑ": 9.2, "hole_masses_by_direction_mₑ": {"along c": 3.9, "along b": 14, "normal to the bc plane": "over 50"}, "hole_density_of_states_mass_mₑ": 6.1, "effective_density_of_valence_states_at_300_K_per_cm3": 3.8e+20, "distance_to_the_next_valence_band_of_its_spin_eV": 0.0}, "ground_state": {"method": "r²SCAN+U", "program": "dft", "energy_above_hull_meV_per_atom": 0, "magnetic_order": "antiferromagnetic"}, "notes_on_the_results": {"notes": ["Electrons: 1.80 mₑ along c, 7.62 along b and 230 normal to the bc plane, with a harmonic mean of 4.34. Their density-of-states mass, with all bands and valleys, is 5.24 mₑ. At the edge's own wavevector, the next band of its spin lies 0.16 eV higher. Among the states within 0.1 eV of the edge, that vertical distance falls to zero.", "Holes: 3.92 mₑ along c, 14.1 along b and 1200 normal to the bc plane, with a harmonic mean of 9.17. Their density-of-states mass, with all bands and valleys, is 6.14 mₑ. At the edge's own wavevector, the next band of its spin lies 0.07 eV lower. Among the states within 0.1 eV of the edge, that vertical distance falls to zero.", "The magnetic cell is twice as large as the crystal's primitive cell. That folds the bands, so the next band can be the same one, brought from another wavevector."], "on_the_method": {"known_error": "We have no test on magnets or on bands as narrow as its electrons' and holes', whose masses depend strongly on the functional and the U, and whose real carriers often hop as small polarons."}}, "run_times": {"this_property": ["r²SCAN+U single point with band energies, 8 runs (88 atoms, 36 k-points, spin-polarised): from 89 s (bands at 1 k-point) to 11 min (bands at 160 k-points) on 16 vCPUs (AMD EPYC), summing to 54 min.", "BoltzTraP2, band interpolation and Boltzmann transport (88 atoms, 32 bands, 205 irreducible k-points): 5 s on 4 vCPUs (AMD EPYC).", "Together these used 14 vCPU-hours."]}}